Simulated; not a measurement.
{"formula": "V5Mo2Al2", "space_group": "P-1", "property": "Bader charges", "method": {"name": "r²SCAN, with Bader's analysis of the density", "program": "our DFT code", "known_error": "In our tests on over 100 crystals, our DFT code's and VASP's mean charges of an element differed by 0.01 e in the median, and by about 0.3 e at most, in perchlorates, where our DFT code's match a calculation with all the electrons."}, "notes": ["A Bader charge is not an oxidation state: in a salt it's usually smaller, and in an alloy it also counts how the atoms share the space.", "Our own script averages the atoms' charges, and gives any maximum of the density on a bond between two like atoms of a non-metal or metalloid to those atoms.", "Electrons between the atoms, as in an electride, count as an atom's unless the density has a maximum there."], "caution": "The crystal's structure or ground state is in some doubt; see the notes after the results.", "values": {"mean_charges_e": {"V": 0.37, "Mo": -0.83, "Al": -0.1}, "mean_basin_volumes_Å3": {"V": 12.4, "Mo": 18.6, "Al": 14.3}}, "structure": {"cell": {"a": 2.618, "b": 6.666, "c": 7.534, "alpha": 78.64, "beta": 88.09, "gamma": 81.77}, "sites": [["V", "1a", 0, 0, 0], ["V", "2i", 0.128, 0.6665, 0.5564], ["V", "2i", 0.2174, 0.3324, 0.1087], ["Mo", "2i", 0.4339, 0.6641, 0.2218], ["Al", "2i", 0.3694, 0.9976, 0.6722]], "relaxed_in": "r²SCAN", "starting_structure": "a calculated one from the Alexandria database"}, "ground_state": {"method": "r²SCAN", "program": "our DFT code", "energy_above_hull_meV_per_atom": 113, "magnetic_order": "antiferromagnetic", "kind_of_order_is_decided_in_this_method": false}, "notes_on_the_results": {"notes": ["The remaining notes are on the crystal's structure and ground state.", "The magnetic order is undecided, since the lowest states are too close to rank with confidence. Only some starts reach its moments, and DFT often gives such a metal moments that the real one lacks, so this one's may not be real."]}, "run_times": {"this_property": ["Our DFT code, r²SCAN single point with Bader charges (18 atoms, 400 k-points, spin-polarised): 2.6 min on 16 vCPUs (AMD EPYC)."]}}